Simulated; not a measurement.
{"formula": "NaAg2CuF6", "space_group": "P2_1/c", "property": "magnetic ordering temperature, exchange couplings and magnons", "method": {"name": "r²SCAN+U (U = 3 eV on Cu) fit to collinear orders' energies, with a classical Monte Carlo", "program": "The DFT code and UppASD 6.0.2", "known_error": "Our tests had too few crystals with such spins to give its error."}, "notes": ["The couplings are from the energies of collinear orders, with the relaxed crystal held. 17 runs were made, in cells of up to 40 atoms. The k-meshes have 36 to 72 points.", "The Curie–Weiss temperature is much rougher than an ordering temperature, and can have the wrong sign where couplings compete.", "With the same couplings, quantum spins S would have mean-field and Curie–Weiss temperatures (S + 1)/S times as large as these classical ones.", "With a U the couplings and magnons may still be too strong. Classical spins order too low, which can hide that in the temperature.", "The remaining notes are on the crystal's structure and ground state.", "In our tests on five chlorides and bromides, the gap in r²SCAN with a U was up to 1.5 eV too narrow. We have tested no fluoride, whose gap may be several eV too narrow.", "r²SCAN+U can choose the wrong magnetic order, or give one to a crystal that really has none.", "Where Cu is beyond divalent, the gap and the moments can be false: r²SCAN with a U gave both to LaCuO₃, whose films are paramagnetic metals (Wang et al., arXiv:2504.07369, 2025)."], "caution": "The crystal's structure or ground state is in some doubt; see the notes after the results.", "structure": {"cell": {"a": 5.608, "b": 5.73, "c": 9.699, "beta": 124.86}, "sites": [["Na", "2a", 0, 0, 0], ["Ag", "4e", 0.2335, 0.0465, 0.748], ["Cu", "2d", 0.5, 0, 0.5], ["F", "4e", 0.1809, 0.1812, 0.4572], ["F", "4e", 0.2663, 0.7246, 0.4399], ["F", "4e", 0.3703, 0.0407, 0.2724]], "relaxed_in": "r²SCAN+U (U = 3 eV on Cu)", "starting_structure": "a calculated one from the Alexandria database"}, "values": {"curie_temperature_K": null}, "ground_state": {"method": "r²SCAN+U", "program": "dft", "energy_above_hull_meV_per_atom": 37, "magnetic_order": "ferromagnetic"}, "notes_on_the_results": {"notes": ["Without a U, this fit gave KCuF₃ five times its measured temperature, so with spins on Cu none of the figures below is given as a value.", "They are fitted to E = −Σ J e·e over pairs of unit vectors, so a positive J favours parallel spins. There are 6 couplings, out to 8.0 Å, which take in those of longer bonds. The fit has no separate term for one bond within that reach, at 8.02 Å, so its coupling is either missing or taken in by others. The fit misses the energies by 0.01 meV per spin, where those energies span 4.3 meV per spin. The spins are Cu 2.0 μB, by the orders' net moments.", "The chief couplings in meV, each with the first atom's number of such neighbours: Cu–Cu +0.30 (2 at 5.61 Å), +0.54 (4 at 5.63 Å), +0.53 (4 at 5.66 Å), −0.08 (2 at 5.73 Å), +0.01 (2 at 7.96 Å), +0.01 (2 at 8.02 Å).", "All of one atom's couplings add up to: Cu +4.78 meV.", "In the model this order is stable against every small turn, so no spiral, canting or other order lies lower.", "In a classical Monte Carlo (UppASD) it orders at 14 K, against 18 K in mean field. The Curie–Weiss temperature is +18 K for these classical spins.", "Magnons, by UppASD's linear spin-wave theory without anisotropy: their band is 8.6 meV wide, and the stiffness D of ħω = Dq² is 24 meV Å², the geometric mean of three principal values that run from 16 to 35. That is an exchange stiffness A of 0.15 pJ/m.", "The remaining notes are on the crystal's structure and ground state.", "Started from a learned potential's guess instead, DFT relaxes the crystal into another form, with space group P2_1/c and 13.07 Å³ per atom, which is 18 meV per atom lower, and which the energy above the hull doesn't count."]}, "run_times": {"this_property": ["r²SCAN+U single point, 17 runs (spin-polarised): from 15 s (20 atoms, 72 k-points) to 78 s (40 atoms, 40 k-points) on 16 vCPUs, summing to 11 min.", "UppASD, classical Heisenberg Monte Carlo temperature scan with the model's ground state and spin waves (2 spins and 16 couplings per cell, supercells of some thousands of spins): 30 s on 16 vCPUs (AMD EPYC).", "Together these used 3.1 vCPU-hours."]}}